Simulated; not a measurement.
{"material": "AlN with Sc on 41.7% of the cation sites, as a (0001) film at -3% biaxial strain", "wanted": "its permittivity, stiffness and piezoelectric constants", "series": ["AlN with n Sc on cation sites, in a cell of 48 formula units, as a film at -3% strain: the number n changes", "AlN with 20 Sc on cation sites, in a cell of 48 formula units, as a film: the strain changes"], "method": "Plane-wave PAW DFT in our DFT code, at 0 K, in a neutral periodic cell of 48 formula units, Al28Sc20N48, with a smooth cutoff centred at 570 eV (510 in HSE06). Structures were searched with the learned potential PET-MAD, and relaxed on the forces of r²SCAN+rVV10. The cations are in one fixed quasi-random arrangement. The film is a bulk cell with no surfaces, whose plane is held at this strain from the same composition's stress-free wurtzite phase (positive is tensile). Its height is free. Values in r²SCAN, PBEsol and LDA are each relaxed again in that functional, on its own lattice. Gaps are between the last filled and the first empty level on four k-points that include Γ, after a search for lower electronic states, and HSE06's are on the r²SCAN+rVV10 structures. Optical permittivities and Born charges are by perturbation theory, on k-points that our DFT code refines. The ions' harmonic response, the stiffness and the Berry phases are by finite differences on the k-point (¼, ¼, ¼).", "definitions": "Permittivities are relative and at fixed strain, stiffnesses are at fixed field, and piezoelectric constants are the proper ones. All are those of one domain, with no part from moving walls, hopping defects or a change of phase. Axis 3 is c, from a cation to the anion that it bonds along c, and the tensors are averaged about it. d33f = e33/C33 and e31f = e31 − e33·C13/C33 are a clamped film's, kt² = e33²/(e33² + ε₀·ε33·C33), and the sound speed is the longitudinal one at open circuit. Stiffnesses are the slopes of the stress in the strained state, and C13 is that of σ3. The effective polar frequency is that at which one vibration with all the Born charges' strength would give the ions' part of the permittivity. The shifts are means along axis 3, for a field or a strain along it, and linearity is tested only there. Coordinations are Hoppe's effective ones.", "known_errors": ["Mean errors of r²SCAN+rVV10 against measurements at room temperature, with marks that were set beforehand: undoped wurtzites' stiffness, 5% on 15 values (mark 10%); undoped wurtzites' piezoelectric constants, 17% on 6 values (mark 20%); undoped wurtzites' static permittivity, 8% on 5 values (mark 15%); AlScN's stiffness, 5% on 14 values (mark 10%) and 8% on 6 changes with doping (mark 50%); AlScN's piezoelectric constants e, 10% on 11 values (mark 20%) and 22% on 2 changes with doping (mark 50%); AlScN's piezoelectric constants d, 13% on 7 values (mark 30%); d33 in wurtzite alloys other than AlScN, 57% on 4 values (mark 30%), which misses; their gain in d33, 37% on 6 changes with doping (mark 50%); AlN alloys' coupling, 36% on 7 values (mark 30%) and 65% on 2 changes with doping (mark 50%), which misses; AlN alloys' sound speed, 6% on 5 values (mark 7%) and 20% on 3 changes with doping (mark 50%); AlN alloys' static permittivity, 19% on 8 values (mark 20%); wurtzites' optical permittivity, 12% on 11 values (mark 10%) and 37% on 5 changes with doping (mark 50%), which misses.", "For AlN and its alloys alone, the sizes were off by these amounts: static permittivity −35 to +15% (9 values); constants e −13 to +24% (14 values); constants d −22 to +28% (9 values); coupling −4 to +94% (7 values); stiffness −16 to +14% (19 values); optical permittivity −6 to −3% (3 values).", "Most alloys' measured values are films' or resonators', and laboratories differ by up to about half, so that error may not all be the method's. Strained films, GaN's piezoelectric constants and hosts other than AlN, GaN and ZnO weren't checked against measurements.", "Against denser k-meshes, in three alloys, the semilocal permittivities, stiffnesses and e33 moved by 0.2% at most, and the shears' e by under 2%.", "In 8 polar cells VASP, along our DFT code's patterns of shifts, differed on average by 12.6% in the ions' part of ε33, 1.2% in e33 and 0.3% in C33.", "In 12 nitride alloys, the standard deviation between two or three quasi-random arrangements was 0 to 8% in e33, 1 to 12% in d33f and 0 to 5% in ε33."], "phases": {"wurtzite": {"static_permittivity_33": {"r²SCAN+rVV10": 11.74, "r²SCAN": 11.72, "PBEsol": 12.6, "LDA": 12.54}, "static_permittivity_11": {"r²SCAN+rVV10": 9.57, "r²SCAN": 9.6, "PBEsol": 10.14, "LDA": 9.97}, "optical_permittivity_33": {"r²SCAN+rVV10": 5.32, "r²SCAN": 5.29, "PBEsol": 5.82, "LDA": 5.79}, "optical_permittivity_11": {"r²SCAN+rVV10": 5.12, "r²SCAN": 5.1, "PBEsol": 5.57, "LDA": 5.54}, "e33_C_per_m2": {"r²SCAN+rVV10": 1.64, "r²SCAN": 1.52, "PBEsol": 1.77, "LDA": 1.99}, "e31_C_per_m2": {"r²SCAN+rVV10": -0.77, "r²SCAN": -0.75, "PBEsol": -0.78, "LDA": -0.81}, "e15_C_per_m2": {"r²SCAN+rVV10": -0.44, "r²SCAN": -0.44, "PBEsol": -0.42, "LDA": -0.42}, "d33f_pm_per_V": {"r²SCAN+rVV10": 6.32, "r²SCAN": 5.73, "PBEsol": 7.61, "LDA": 8.68}, "e31f_C_per_m2": {"r²SCAN+rVV10": -1.67, "r²SCAN": -1.55, "PBEsol": -1.84, "LDA": -2.11}, "thickness_coupling_kt2_percent": {"r²SCAN+rVV10": 9.1, "r²SCAN": 7.7, "PBEsol": 10.8, "LDA": 13.5}, "C33_GPa": {"r²SCAN+rVV10": 259, "r²SCAN": 265, "PBEsol": 233, "LDA": 230}, "C11_GPa": {"r²SCAN+rVV10": 318, "r²SCAN": 319, "PBEsol": 300, "LDA": 311}, "C12_GPa": {"r²SCAN+rVV10": 164, "r²SCAN": 162, "PBEsol": 159, "LDA": 168}, "C13_GPa": {"r²SCAN+rVV10": 142, "r²SCAN": 139, "PBEsol": 139, "LDA": 149}, "C44_GPa": {"r²SCAN+rVV10": 76, "r²SCAN": 75, "PBEsol": 73, "LDA": 78}, "sound_speed_along_c_km_per_s": {"r²SCAN+rVV10": 9.04, "r²SCAN": 9.09, "PBEsol": 8.66, "LDA": 8.64}, "gap_eV": {"r²SCAN+rVV10": 3.8, "r²SCAN": 3.82, "PBEsol": 3.37, "LDA": 3.34, "HSE06": 4.72}, "lattice_constants_A": {"r²SCAN+rVV10": [3.209, 5.184], "r²SCAN": [3.208, 5.204], "PBEsol": [3.219, 5.163], "LDA": [3.203, 5.097]}, "what_explains_them_in_r²SCAN+rVV10": {"c_over_a": 1.616, "mean_u": 0.3824, "least_and_most_buckling_of_a_column_A": [0.44, 0.72], "volume_per_cation_site_A3": 23.11, "density_g_per_cm3": 3.483, "by_element": {"Al": {"coordination": 4.0, "bond_A": 1.894, "bader_charge_e": 2.49, "born_charge_11_33_e": [2.64, 2.76], "shift_against_N_pm_per_MV_per_cm": 0.24, "shift_against_N_pm_per_percent_of_strain": 0.68}, "Sc": {"coordination": 4.0, "bond_A": 2.054, "bader_charge_e": 1.86, "born_charge_11_33_e": [3.05, 3.13], "shift_against_N_pm_per_MV_per_cm": 0.33, "shift_against_N_pm_per_percent_of_strain": 1.82}, "N": {"coordination": 3.8, "bond_A": 1.943, "bader_charge_e": -2.23, "born_charge_11_33_e": [-2.81, -2.92]}}, "mean_stress_in_the_plane_GPa": -8.3, "effective_polar_frequency_11_33_per_cm": [622, 536], "ions'_part_of_the_permittivity_33": {"linear": 6.43, "between fields of ±1 MV/cm": 6.41}, "with_the_ions_clamped": {"e33_C_per_m2": -0.73, "C33_GPa": 380}, "ions'_part_of_e33_C_per_m2": {"linear": 2.36, "between strains of ±0.5%": 2.37}}}}, "changes": {"from": "AlN with Sc on 41.7% of the cation sites, as a (0001) film at 0% biaxial strain", "the wurtzite phase's static permittivity along c": {"r²SCAN+rVV10": -2.33, "r²SCAN": -2.15, "PBEsol": -2.83, "LDA": -3.21, "methods_agree_on_the_sign": "yes"}, "the wurtzite phase's e33, in C/m²": {"r²SCAN+rVV10": -1.24, "r²SCAN": -1.18, "PBEsol": -1.4, "LDA": -1.54, "methods_agree_on_the_sign": "yes"}, "the wurtzite phase's d33 with its plane clamped, in pm/V": {"r²SCAN+rVV10": -10.82, "r²SCAN": -9.63, "PBEsol": -14.79, "LDA": -17.34, "methods_agree_on_the_sign": "yes"}, "the wurtzite phase's thickness coupling kt², in %": {"r²SCAN+rVV10": -19.3, "r²SCAN": -17.5, "PBEsol": -23.4, "LDA": -26.2, "methods_agree_on_the_sign": "yes"}, "the wurtzite phase's C33, in GPa": {"r²SCAN+rVV10": 91, "r²SCAN": 89, "PBEsol": 91, "LDA": 94, "methods_agree_on_the_sign": "yes"}}, "r²SCAN+rVV10_structure_of_the_wurtzite_phase": {"cell_A": [[9.626, 0.0, 0.0], [0.0, 11.115, 0.0], [0.0, 0.0, 10.369]], "fractional_positions": {"Al": "0.9984 0.0049 0.9939; 0.1644 0.2434 0.9949; 0.9930 0.0053 0.5050; 0.1546 0.2518 0.5059; 0.9951 0.1670 0.7508; 0.1579 0.4122 0.7487; 0.9963 0.6698 0.2598; 0.1593 0.9214 0.2544; 0.9916 0.4967 0.5098; 0.9937 0.6673 0.7447; 0.1599 0.9196 0.7488; 0.3329 0.1705 0.2578; 0.5052 0.4113 0.2588; 0.5092 0.2494 0.5009; 0.5032 0.7513 0.9973; 0.5080 0.9213 0.2534; 0.5050 0.9144 0.7494; 0.8339 0.2502 0.9893; 0.6757 0.0009 0.5057; 0.8348 0.2499 0.5120; 0.6735 0.1634 0.7450; 0.8325 0.4157 0.7482; 0.6643 0.4977 0.9963; 0.8380 0.9132 0.2557; 0.6778 0.4987 0.5059; 0.8333 0.7484 0.5036; 0.6738 0.6672 0.7531; 0.8383 0.9174 0.7441", "Sc": "0.0016 0.1605 0.2466; 0.1618 0.4118 0.2508; 0.9943 0.4956 0.9886; 0.1556 0.7577 0.0034; 0.1554 0.7559 0.4963; 0.3330 0.9982 0.0060; 0.5035 0.2509 0.0015; 0.3344 0.0043 0.4852; 0.3298 0.1627 0.7401; 0.5067 0.4159 0.7414; 0.3334 0.4954 0.0037; 0.3354 0.6736 0.2468; 0.3315 0.4928 0.4938; 0.5126 0.7538 0.5047; 0.3296 0.6710 0.7530; 0.6743 0.9983 0.9929; 0.6713 0.1638 0.2569; 0.8316 0.4183 0.2525; 0.8332 0.7526 0.9966; 0.6674 0.6665 0.2458", "N": "0.9974 0.9881 0.1790; 0.1773 0.2393 0.1781; 0.9935 0.1673 0.4504; 0.1452 0.4110 0.4488; 0.9987 0.0045 0.6883; 0.1493 0.2527 0.6874; 0.9983 0.1676 0.9379; 0.1652 0.4009 0.9327; 0.9992 0.5157 0.1878; 0.1532 0.7589 0.2091; 0.9849 0.6561 0.4436; 0.1472 0.9312 0.4335; 0.9967 0.5005 0.6966; 0.1498 0.7578 0.6974; 0.9973 0.6654 0.9240; 0.1565 0.9288 0.9311; 0.3345 0.0018 0.2173; 0.4931 0.2501 0.2044; 0.3300 0.1888 0.4454; 0.5220 0.4113 0.4450; 0.3338 0.9816 0.6891; 0.5133 0.2398 0.6829; 0.3271 0.1685 0.9382; 0.5075 0.4209 0.9370; 0.3444 0.4926 0.2101; 0.5036 0.7680 0.1808; 0.3356 0.6714 0.4476; 0.5204 0.9259 0.4341; 0.3189 0.4938 0.6948; 0.5153 0.7516 0.7019; 0.3368 0.6737 0.9574; 0.5021 0.9081 0.9309; 0.6749 0.9899 0.1948; 0.8359 0.2510 0.1722; 0.6746 0.1648 0.4572; 0.8342 0.4106 0.4560; 0.6708 0.9976 0.6919; 0.8342 0.2504 0.6950; 0.6768 0.1700 0.9280; 0.8173 0.4103 0.9315; 0.6544 0.4920 0.1794; 0.8443 0.7550 0.1978; 0.6808 0.6577 0.4447; 0.8361 0.9152 0.4449; 0.6827 0.5091 0.6875; 0.8329 0.7527 0.6904; 0.6582 0.6596 0.9397; 0.8486 0.9221 0.9242"}}, "run_times": ["one phase's search with PET-MAD, and its r²SCAN+rVV10 relaxations in our DFT code (96 atoms): 173 s on 4 vCPUs (AMD EPYC).", "one phase's search with PET-MAD, and its r²SCAN+rVV10 relaxations in our DFT code (96 atoms): 137 s on 8 vCPUs (AMD EPYC).", "one phase's r²SCAN+rVV10 relaxations in our DFT code as a clamped film, with starts and steps from PET-MAD (96 atoms): 198 s on 4 vCPUs (AMD EPYC).", "r²SCAN+rVV10 relaxations and responses to fields and strains, for 1 phase, in our DFT code (96 atoms): 1,194 s on 8 vCPUs (AMD EPYC).", "the phases relaxed again in r²SCAN, in our DFT code, with steps from PET-MAD (96 atoms): 80 s on 4 vCPUs (AMD EPYC).", "r²SCAN relaxations and responses to fields and strains, for 1 phase, in our DFT code (96 atoms): 596 s on 8 vCPUs (AMD EPYC).", "the phases relaxed again in PBEsol, in our DFT code, with steps from PET-MAD (96 atoms): 80 s on 4 vCPUs (AMD EPYC).", "PBEsol relaxations and responses to fields and strains, for 1 phase, in our DFT code (96 atoms): 381 s on 8 vCPUs (AMD EPYC).", "the phases relaxed again in LDA, in our DFT code, with steps from PET-MAD (96 atoms): 95 s on 4 vCPUs (AMD EPYC).", "LDA relaxations and responses to fields and strains, for 1 phase, in our DFT code (96 atoms): 315 s on 8 vCPUs (AMD EPYC).", "HSE06 single points in our DFT code, with a search for lower electronic states (96 atoms): 16 s on one H200."]}